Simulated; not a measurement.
{"defect": "a dangling bond on Si, backed by two Si and one O", "passivant": "CH₃", "place": "0.5 Å into the Si from interface 1, the upper (001) face of Si under HfO₂", "stack": "HfO₂ on Si(001)", "series": ["one dangling bond's passivants (at H113, a dangling bond on Si, backed by two Si and one O) in a stack of HfO₂ on Si(001), by the passivant", "CH₃ on the dangling bonds in a stack of HfO₂ on Si(001)"], "model": "The clean cell has 237 atoms and is 10.9 × 10.9 Å in the plane. It repeats 17 Å of Si and 14 Å of amorphous HfO₂, with no vacuum. The cell is a periodic stack of 17 Å of Si(001), at its own r²SCAN lattice in the plane, and 14 Å of amorphous HfO₂, of about 10.0 g/cm³. The channel's two faces have 24 Si–O and 4 Si–H bonds, and 2 Si–Si between their own atoms. The film has just enough oxygen to close every shell. The learned potentials NEP89 and PET-MAD melted the film and cooled it over about 160 ps, with restraints that kept the faces' chosen bonds, the layers and a small dipole, and kept it from crystallising. It was chosen from several such quenches for a clean gap and a weak field in the channel, in r²SCAN. r²SCAN made and undid 24 defects in it, to let it settle, and relaxed its atoms and its period. A real interface has many local structures, and this is only one model.", "method": "Plane-wave PAW DFT in our DFT code, with waves that fade out about a cutoff of 510 eV and end at 561, the one k-point (¼, ¼, ¼) and 0.01 eV of Gaussian smearing. The meta-GGA r²SCAN and the screened hybrid HSE06 each relaxed all the atoms, at a fixed lattice. The learned potential PET-MAD, which knows no charge, relaxed 10 starts of the bare defect and 72 with the passivant, and proposed their forms. Rough neutral single points, and then the relaxed states' orbitals, suggested which charges could be stable with the Fermi level between about -1.6 and 2.7 eV on HSE06's scale below. No charge past ±4 was tried, nor past ±2 in a cell that differs from the clean one only by an O atom or an added H. r²SCAN relaxed the likeliest forms, and any that were built by rule, with the charge +1, 0 or −1 when bare and 0 with the passivant. In each charge that the passivated one held, it also relaxed any new form among the lowest two that another learned potential found from those forms and 32 or more distortions. For the passivated defect that search had two rounds, whose starts and forms are counted together, repeats included. The second had more and other distortions, and handed up to twice as many forms to r²SCAN. HSE06 relaxed the lowest of them, and further starts. Each charge's lowest state was then solved again with a free spin and a search for lower electronic states. A charge counts only if it stays at the defect, and its periodic images are removed by this study's own solution of Komsa and Pasquarello's model for layered dielectrics. The single points are only of the charges that HSE06 holds. So small a cell can't show a shallow level. A layer's band edges are calculated apart, in the same functional on a k-mesh, and lined up by the potential at its inner atoms. They are the bulk material's, and lack a thin layer's confinement, though a monolayer's are those of the lone sheet. A crystal's have r²SCAN's shift from spin–orbit coupling, which nothing else has, and a glass's lie in the tails of its bands. No energy has vibrations or temperature.", "known_errors": "Against 10 measured activation energies of H₂'s reaction with dangling bonds and of the H's loss, with zero-point terms, HSE06 was 0.35 eV off on average (16% of their size). That missed our marks, but beat predicting no change between like cases. The others' mean misses were: HISS 0.36 eV (17%), r²SCAN 0.39 eV (18%). At the Si and Ge of a channel, its barriers counted from H₂ in the gas were on average 0.33 eV too low (21%), and its energies to free an H atom 0.48 eV too high (18%). Some of the measured barriers count from H₂ dissolved in the oxide, which could move that first error by 0.1 eV (6%) either way. Those are all in Si, SiGe, SiC or SiO₂, and no other material's, passivant's or step's energy was checked. r²SCAN's anharmonic X–H stretches were on average 2.6% from 12 measured ones, some of them on free surfaces. That failed our check, as it did no better between like cases than predicting no change. Against 10 measured levels of dangling bonds at Si and SiC under SiO₂, HSE06 was 0.58 eV off on average (28% of the gap). That failed our check, as it did no better between like cases than predicting no change. On Si its +1/0 levels were on average 0.31 eV too low (28%), and its 0/−1 levels 0.13 eV too high (12%). On SiC those of a C adatom over a second-layer C, which may not be the measured centre, were 2.01 eV too high (62%). Against 46 measured levels of main-group defects in bulk crystals, placed in the middle of such stacks' channels, HSE06 gave a value for 43, and was 0.13 eV off on average (7% of the gap). That missed our marks, but beat predicting no change between like cases. Against 24 measured levels of transition metals placed likewise, HSE06 was 0.18 eV off on average (13% of the gap). That passed our check. Against 9 measured levels in insulators, which are less surely assigned, HSE06 gave a value for 7, and was 0.54 eV off on average (8% of the insulator's calculated gap), mostly too low. That missed our marks, but beat predicting no change between like cases. Against 36 measured valence offsets at insulators, HSE06 was 0.73 eV off on average (36% of their size), mostly too low. That missed our marks, but beat predicting no change between like cases. HSE06's isotropic hyperfine couplings were a median of 22% from 9 measured ones. That missed our marks, but beat predicting no change between like cases. This stack's HSE06 barrier for holes from Si into amorphous HfO₂, as a mean over its interfaces, is 0.20 eV (8%) under the median of 6 laboratories' measurements, which span 0.6 eV. This stack's HSE06 barrier for electrons from the valence edge of Si into amorphous HfO₂, as a mean over its interfaces, is 0.07 eV (2%) under one laboratory's measurement. A 4×4 k-mesh moved r²SCAN's formation energies of seven defects by up to 0.03 eV (about 1%) in a stack on Si that is 12 Å wide, and a Si vacancy's by 0.18 eV (about 5%) in one of 11 Å. The search for forms had one round unless the method says two, and it can miss a lower one, above all in a glass. After one round, a harder search put some charge over 0.1 eV lower in r²SCAN in 18 of 70 random defects, by 0.55 eV on average (19% of those formation energies) and up to 1.3. After two, a third round did so in 8 of 50 others, by 0.47 eV on average (23% of those formation energies) and up to 1.0. A state with fewer than two unpaired electrons had our DFT code's light search for lower electronic states, and its standard one lowered none of 180 such states. In 139 defects, VASP's r²SCAN levels on the same structures differed by 0.02 eV on average (0.8% of the first layer's HSE06 gap). In 73 cases drawn at random, a wider search from another seed found a passivated form over 0.1 eV lower in r²SCAN for 21, by up to 3.44 eV (74% of its binding energy). In 69 cases, VASP's r²SCAN binding energy on the same structures differed by 0.03 eV on average (0.5%).", "notes": ["The stack was built round an H atom at this site, so a larger passivant may have less room than one that was there as the insulator grew.", "In each charge the search preferred forms in which the passivant stays as a cap on that atom. One with other bonds can be lower.", "With the passivant: No other charge was run, as no form had an orbital at the defect that could take one in that range. This cell can't show a shallow level.", "With the passivant: The defect may have further levels in its own layer's wider gap, since a charge whose orbital lies in the bands of Si can't be kept on it here."], "conventions": "Edges, levels and orbitals count from each functional's own valence edge of Si, where that layer comes nearest to the bare defect. A built-in field makes that edge vary with depth, which moves any energy that changes the charge. A binding energy is what it takes to remove the passivant, and a reaction energy is negative where passivation gives energy off. A solid element has its r²SCAN structure, a dense k-mesh, and no spin unless it's Cr, Mn, Fe, Co or Ni. An energy at an edge or at mid-gap has the Fermi level there in Si, and each defect in its lowest held charge. Atoms keep their numbers in the clean stack, added ones follow those, and z runs across the layers. Each near atom is at its periodic image nearest the defect, so a bond may cross the cell's edge. An IAO charge is an atom's charge in our DFT code's intrinsic atomic orbitals.", "band_edges_eV": {"HSE06": {"Si": {"valence": 0.0, "conduction": 1.13}, "amorphous HfO₂": {"valence": -2.18, "conduction": 3.38}}, "HISS": {"Si": {"valence": 0.0, "conduction": 1.41}, "amorphous HfO₂": {"valence": -2.5, "conduction": 3.86}}, "TASK": {"Si": {"valence": 0.0, "conduction": 1.0}, "amorphous HfO₂": {"valence": -1.91, "conduction": 3.41}}, "r²SCAN": {"Si": {"valence": 0.0, "conduction": 0.76}, "amorphous HfO₂": {"valence": -1.67, "conduction": 2.78}}, "G₀W₀ from HSE06, in the bulk crystal, on HSE06's scale, with no like correction to the defect's levels": {"known_error": "G₀W₀'s edges aren't shown to be better than the hybrids'. It has no vertex terms or vibrations, its gap of Si is 1.41 eV, or 26% over the 1.12 measured at room temperature, and a start from r²SCAN made seven crystals' gaps 6 to 15% narrower.", "Si": {"valence": -0.55, "conduction": 0.86}}}, "binding_energy_eV": {"against a free CH₃ radical": {"with both in charge 0": {"HSE06": 2.8, "HISS": 2.88, "r²SCAN": 2.82}, "at the valence edge": {"HSE06": 2.51, "HISS": 2.46, "r²SCAN": 2.82}, "at mid-gap": {"HSE06": 2.8, "HISS": 2.88, "r²SCAN": 2.82}, "at the conduction edge": {"HSE06": 2.7, "HISS": 2.84, "r²SCAN": 2.82}}}, "reaction_energy_at_mid-gap_eV": {"exchanging atoms with graphite and H₂ molecules": {"HSE06": -1.69, "HISS": -1.89, "r²SCAN": -1.72}, "from CH₄, giving off 1/2 H₂": {"HSE06": -0.32, "HISS": -0.44, "r²SCAN": -0.48}}, "effect on the gap of Si": {"bare, it has a deep level in the gap; with the passivant, it is neutral across the gap": ["HSE06", "HISS"], "bare, it is neutral across the gap; with the passivant, it is neutral across the gap": ["r²SCAN"]}, "lowest_held_charges_as_the_Fermi_level_rises_through_that_gap": {"bare": {"HSE06": ["+1", "0", "−1"], "HISS": ["+1", "0", "−1"], "TASK": ["0", "−1"], "r²SCAN": ["0"]}, "passivated": {"HSE06": ["0"], "HISS": ["0"], "r²SCAN": ["0"]}}, "charge_transition_levels_eV": {"bare": {"+1/0": {"HSE06": 0.29, "HISS": 0.42, "TASK": -0.03, "r²SCAN": 0.0}, "0/−1": {"HSE06": 1.03, "HISS": 1.36, "TASK": 0.91, "r²SCAN": 0.78}}, "passivated": "No deep level was found."}, "agreement_of_the_functionals": {"spread_of_the_binding_energy_at_mid-gap": "0.08 eV, or 3% of HSE06's binding energy", "all_give_the_reaction_with_the_elements_one_sign": true, "all_give_one_effect_on_the_gap": false}, "bare_at_mid-gap_in_HSE06": [{"charge": "0", "net_spin_moment_mu_B": 1, "atoms": [{"atom": "Si102", "bonds_angstrom": {"O107": 1.667, "Si94": 2.357, "Si93": 2.361}, "bond_angles_degrees": [107.6, 109.0, 112.9], "iao_charge": 0.51, "iao_charge_in_the_clean_stack": 0.67}], "largest_move_of_a_host_atom_angstrom": {"within 5 Å": 0.02, "beyond": 0.01}, "hirshfeld_spins": {"Si102": 0.56}, "hyperfine_couplings_MHz": [{"atom": "Si102", "isotope": "Si-29", "isotropic": -468.7, "principal_values": [-597.8, -406.0, -402.2]}, {"atom": "Si93", "isotope": "Si-29", "isotropic": -34.2, "principal_values": [-49.1, -27.6, -26.0]}, {"atom": "O107", "isotope": "O-17", "isotropic": -32.9, "principal_values": [-46.6, -26.4, -25.7]}, {"atom": "Si94", "isotope": "Si-29", "isotropic": -24.9, "principal_values": [-36.7, -20.0, -18.1]}], "localised_orbitals": [{"eV": -0.14, "spin": "up", "filling": 1.0, "share_on_the_near_atoms": 0.47, "largest_shares": {"Si102": 0.21, "Si93": 0.06, "Si85": 0.04, "Si74": 0.04}}, {"eV": 1.49, "spin": "down", "filling": 0.0, "share_on_the_near_atoms": 0.46, "largest_shares": {"Si102": 0.21, "Si94": 0.04, "Si93": 0.04, "Si85": 0.03}}], "included_correction_for_periodic_images_eV": 0.0}], "passivated_in_HSE06": [{"charge": "0", "net_spin_moment_mu_B": 0, "atoms": [{"atom": "C238", "bonds_angstrom": {"H240": 1.079, "H241": 1.09, "H239": 1.093, "Si102": 1.849}, "bond_angles_degrees": [108.0, 108.1, 109.6, 109.7, 109.9, 111.5], "iao_charge": -0.8}, {"atom": "H239", "bonds_angstrom": {"C238": 1.093}, "iao_charge": 0.17}, {"atom": "H240", "bonds_angstrom": {"C238": 1.079}, "iao_charge": 0.21}, {"atom": "H241", "bonds_angstrom": {"C238": 1.09}, "iao_charge": 0.18}, {"atom": "Si102", "bonds_angstrom": {"O107": 1.671, "C238": 1.849, "Si93": 2.326, "Si94": 2.341}, "bond_angles_degrees": [99.4, 107.8, 108.8, 112.6, 112.8, 115.0], "iao_charge": 0.86, "iao_charge_in_the_clean_stack": 0.67}], "new_bonds_angstrom": {"Si102–C238": 1.85, "C238–H239": 1.09, "C238–H240": 1.08, "C238–H241": 1.09}, "largest_move_of_a_host_atom_angstrom": {"within 5 Å": 0.21, "beyond": 0.09}, "included_correction_for_periodic_images_eV": 0.0, "near_atoms_angstrom": {"C238": [0.07, 0.08, 0.12], "H241": [1.07, 0.3, -0.26], "H240": [0.14, -0.47, 1.04], "H239": [-0.45, 1.03, 0.26], "Si102": [-0.82, -0.93, -1.15], "O107": [-1.8, -2.1, -0.47], "Si93": [-1.95, 0.76, -2.27], "O227": [2.2, -0.44, 2.15], "O199": [0.15, 0.52, 3.1], "O139": [-0.3, -2.37, 2.21], "Hf146": [1.73, 1.58, 2.27], "Si94": [0.79, -1.98, -2.49], "O110": [2.52, 2.19, 0.55], "O177": [-2.39, -0.26, 2.38], "O108": [2.16, -2.84, 0.3], "O195": [0.19, 2.86, 2.17], "Hf163": [-1.54, 1.66, 2.8], "O114": [-2.71, 2.48, 0.77], "Si103": [-3.32, 1.93, -0.65], "Si99": [2.8, 2.61, -0.99], "Hf185": [0.83, -1.28, 3.74], "Hf236": [0.82, -3.93, 1.6], "Si89": [3.75, 0.82, -2.21], "Si101": [-2.88, -3.26, -0.99], "Si85": [-3.25, -0.59, -3.69]}}], "hydrogen's_vibrations_in_r²SCAN": {"charge": "0", "stretches_with_only_that_bond's_atoms_moving_per_cm": [{"bond": "C238–H241", "length_angstrom": 1.09, "with_H": {"harmonic": 3089, "anharmonic_fundamental": 2971}, "with_D": {"harmonic": 2268, "anharmonic_fundamental": 2204}}]}, "run_times": ["r²SCAN relaxation in our DFT code, 8 runs (236 to 237 atoms): 110 to 306 s each on 16 vCPUs (AMD EPYC).", "search of the defect's forms with the learned potential PET-MAD, 3 runs (236 to 240 atoms): 177 to 496 s each on 16 vCPUs (AMD EPYC).", "r²SCAN single point with a search for lower states in our DFT code, 4 runs (236 to 237 atoms): 206 to 515 s each on 16 vCPUs (AMD EPYC).", "r²SCAN rough single points on the proposed forms in our DFT code, 7 runs (236 to 240 atoms): 58 to 259 s each on 16 vCPUs (AMD EPYC, AMD EPYC 9755, Intel Xeon 6975P-C).", "HSE06 relaxation in our DFT code (237 atoms): 712 s on 16 vCPUs (AMD EPYC).", "HSE06 single point with a search for lower states in our DFT code, 4 runs (236 to 237 atoms): 973 to 1,261 s each on 32 vCPUs (AMD EPYC).", "HSE06 relaxation in our DFT code, 3 runs (236 atoms): 26 to 41 s each on one H200.", "HISS single point with a search for lower states in our DFT code, 3 runs (236 to 240 atoms): 80 to 98 s each on one H100.", "HISS single point with a search for lower states in our DFT code (237 atoms): 1,365 s on 32 vCPUs (AMD EPYC).", "HISS single point with a search for lower states in our DFT code (236 atoms): 82 s on one H200.", "TASK single point with a search for lower states in our DFT code, 4 runs (236 to 237 atoms): 240 to 639 s each on 16 vCPUs (AMD EPYC).", "r²SCAN relaxation in our DFT code, 7 runs (240 atoms): 16 to 28 s each on one H100.", "relaxations with a learned potential, and not DFT, 2 runs (240 atoms): 9 to 14 s each on one shared H100.", "r²SCAN single point with a search for lower states in our DFT code (240 atoms): 17 s on one H100.", "HSE06 relaxation in our DFT code (240 atoms): 26 s on one H100.", "HSE06 single point with a search for lower states in our DFT code (240 atoms): 64 s on one H100.", "r²SCAN displacements of hydrogen in our DFT code (240 atoms): 482 s on 16 vCPUs (Intel Xeon 6975P-C)."]}